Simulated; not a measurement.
{"formula": "CsTmZnTe3", "space_group": "Cmcm", "property": "point defect", "of": {"defect": "Tm on Zn's site"}, "method": {"name": "HSE06 supercell at one k-point, with the atoms held where r²SCAN+rVV10 left them after a search in PBEsol, and corrected for its size, with the 4f electrons of Tm held in the core, as many as Tm³⁺ has", "program": "VASP 6.6.1, with our DFT code for the band gap and the permittivities, and pydefect 0.10.1 for the correction", "known_error": "This sort of defect wasn't checked systematically, but donors' levels deeper than 0.1 eV were 0.3 eV from measured ones on average, and anion vacancies' 0.5 eV; any level at which the 4f shell of Tm gains or loses an electron is missing, and so is any charge that needs one."}, "notes": ["Charges from +1 to −1 were calculated, in a supercell of 48 atoms whose images lie 10.6 Å apart. There, at one mean-value k-point, away from Γ, VASP relaxed eleven defect structures with PBEsol, and then, with r²SCAN+rVV10, the best at each charge that the defect held. A relaxation stops, often at its first step in the second functional, once it is predicted to gain under 4 meV more in the first or 8 meV in the second, and that gain is counted. One that runs out of steps may have up to 50 meV left. The size correction (after Kumagai and Oba) uses a static permittivity of 7.1 to 13.5 by axis.", "Only the nearest neighbours are listed, so longer bonds may be left out.", "The remaining notes are on the crystal's structure and ground state.", "Tm is calculated as trivalent, with its 4f electrons held in the core, so their moment and levels are left out. Its PAW file is pslibrary's, regenerated with an added f projector that was set by agreement with VASP.", "Tm's empty 4f level may really lie below the conduction band, and narrow the gap.", "The gap in r²SCAN+rVV10 is typically 20 to 30% too narrow, by our tests.", "With spin–orbit coupling a gap in r²SCAN+rVV10 is usually too narrow, so it needn't be nearer the real one than the gap without.", "The ground state's values with spin–orbit coupling are our DFT code's without it, plus the changes that VASP finds in r²SCAN, since our DFT code can't add it with our PAW files that hold 4f electrons in the core."], "caution": "Some of these results are doubtful; see the notes after them.", "structure": {"cell": {"a": 4.346, "b": 16.742, "c": 11.509}, "sites": [["Cs", "4c", 0, 0.2549, 0.25], ["Tm", "4a", 0, 0, 0], ["Zn", "4c", 0, 0.5401, 0.25], ["Te", "4c", 0, 0.9419, 0.25], ["Te", "8f", 0, 0.3784, 0.5547]], "relaxed_in": "r²SCAN+rVV10", "starting_structure": "a measured one from the Crystallography Open Database"}, "values": {"host_band_gap_eV": 2.09, "stable_charges": [1, 0], "further_charges_may_be_stable": true, "transition_levels": [{"charges": "+1/0", "above_valence_band_eV": null, "below_conduction_band_eV": null}]}, "ground_state": {"method": "r²SCAN+rVV10", "program": "our DFT code", "energy_above_hull_meV_per_atom": 0, "magnetic_order_without_4f_moments": "none"}, "notes_on_the_results": {"notes": ["VASP then ran HSE06 on four of the defect's structures and on the perfect cell, with the atoms held. Those are the states that were stable in r²SCAN or might become so, and the hybrid hasn't tested any other charge. The valence-band top is the perfect cell's highest level, moved by r²SCAN's step from its k-point to the true top, and the gap of 2.1 eV is HSE06's by our DFT code. These values leave out spin–orbit coupling, which narrows the ground state's gap by 0.24 eV. The 4f electrons of Tm are held in the core, so any band edge, level or trapping that they would bring is left out.", "As the Fermi level rises through the gap, the defect's charge goes from +1 to 0. (+1/0) isn't settled: at a charge of 0, the study in r²SCAN, with self-interaction taken out, traps its electron, and the hybrid binds it less than that study does, and by under 0.6 eV if at all, on a structure from that study. Whatever that state's energy, the charges +1 and −1 cross 2.04 eV above the valence-band top and 0.05 eV below the conduction-band bottom, so the donor level is at least that deep. It isn't known whether the defect can turn negative.", "Counting from the valence-band top, the study from r²SCAN+rVV10's energies, in the same gap, has (+1/0) at 1.63 eV. That study's energy at a charge of 0 isn't plain r²SCAN's, whose self-interaction tends to spread a carrier. The trapped electron's energy is taken from its orbital, as calculated in the same structure without that carrier. Not all of that study's levels are settled.", "At a charge of +1, it has 4 Te at 2.84 Å, where Zn had 4 Te at 2.63 to 2.72 Å.", "With self-interaction taken out, the study in r²SCAN traps an electron 0.46 eV from the conduction-band bottom, at a charge of 0. Methods can differ by half an eV or more on such a carrier, even on one structure.", "These further numbers aren't settled. A state at a charge of 0 isn't counted, since a carrier is bound less than in r²SCAN with its self-interaction taken out. If it is counted, then by HSE06's own states, at +1, 0 and −1, (+1/0) lies 0.29 eV below the conduction-band bottom.", "No starting structure put a second electron into the first one's distortion, so a state with two may lie lower than any here, which would deepen its level or add one.", "The remaining notes are on the crystal's structure and ground state.", "The ground state's band edges weren't searched for again with spin–orbit coupling, so its gap with that may be too wide."]}, "run_times": {"this_property": ["Our DFT code, r²SCAN single point, 2 runs (12 atoms): 7 s (24 k-points) and 13 s (120 k-points) on 4 vCPUs (AMD EPYC).", "Our DFT code, r²SCAN single point with band energies (12 atoms, 24 k-points, bands at 49 k-points): 9 s on 16 vCPUs (Intel Xeon).", "Our DFT code, r²SCAN single point with band energies, 2 runs (12 atoms): 7 s (24 k-points, bands at 8 k-points) and 18 s (81 k-points, bands at 4 k-points) on 4 vCPUs.", "Our DFT code, HSE06 single point with band energies (12 atoms, 24 k-points, bands at 1 k-point): 2.1 min on 16 vCPUs (Intel Xeon).", "Our DFT code, r²SCAN DFPT Γ-point phonons, permittivity and Born charges with their ground state (12 atoms, 48 k-points, 768-point k-mesh for the field's response in a reduced basis): 4.2 min on one H100 GPU.", "pydefect, finite-size charge corrections, 17 runs: 2 to 3 s each on 4 vCPUs, summing to 41 s.", "Its runs, timed or not, include those on the perfect crystal, and the semilocal search for the defect's structures."]}}